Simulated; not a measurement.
{"formula": "NaPb2GaI6", "space_group": "R3", "property": "orbital make-up of the electronic states", "method": {"name": "r²SCAN+rVV10, with Löwdin's projections of the states", "program": "our DFT code", "known_error": "In our tests on 61 crystals, our DFT code and VASP agreed within 0.05 eV on a centre and 1 point on a share nine times in ten, but another choice of orbitals often changes a share by 10 to 60% of itself, and typically moves a centre by 0.1 eV, or by 0.3 for an early metal's d and 0.7 for a metal's p."}, "notes": ["Our DFT code projects the states on free atoms' orbitals, made orthogonal by Löwdin's method, and our own script averages over energy, so counts and shares are approximate.", "A shell's centre is the mean energy of the middle 80% of its filled states, over all its element's atoms, and its marks are the means around their 10% and 90% points. Its count includes its share of the bonds, so a formally empty shell has one too.", "Energies are from the valence-band top, and states are counted down to −17 eV. A shell may have gaps between its marks, so its centre is a mean and needn't be a level. Weight in a distant band can pull a mark far out, and the centre too.", "The shares of the highest filled and the lowest empty state are means over any states that are degenerate with them. Those within 0.3 eV can differ, since a flatter band nearby can outweigh that state.", "The rest of the states lies in shells that aren't named, such as most elements' outer s, or in no orbital, as between the atoms. Most metals' empty p shells aren't projected on, so their neighbours' counts and shares take in part of that weight.", "These states are calculated without spin–orbit coupling, which would split I 5p and Pb 6p.", "The remaining notes are on the crystal's structure and ground state.", "Without spin–orbit coupling, the gap in r²SCAN+rVV10 of a halide of Tl or Pb is typically about 10% too narrow.", "With spin–orbit coupling a gap in r²SCAN+rVV10 is usually too narrow, so it needn't be nearer the real one than the gap without."], "values": {"filled_shells": {"Pb 6s": {"electrons_per_atom": 2.0, "centre_eV": -7.59, "lower_mark_eV": -9.4, "upper_mark_eV": -2.3}, "Pb 6p": {"electrons_per_atom": 1.6, "centre_eV": null, "lower_mark_eV": null, "upper_mark_eV": -2.0}, "Ga 4s": {"electrons_per_atom": 2.0, "centre_eV": -3.39, "lower_mark_eV": -5.0, "upper_mark_eV": -0.3}, "Ga 4p": {"electrons_per_atom": 1.1, "centre_eV": null, "lower_mark_eV": null, "upper_mark_eV": -1.8}, "I 5p": {"electrons_per_atom": 5.3, "centre_eV": -2.06, "lower_mark_eV": -3.6, "upper_mark_eV": -1.1}}, "shares_within_0.3_eV_of_the_valence_band_top_percent": {"I 5p": 63, "Ga 4s": 31, "Pb 6s": 2, "Pb 6p": 2, "the rest": 2}, "shares_within_0.3_eV_of_the_conduction_band_bottom_percent": {"Pb 6p": 73, "I 5p": 11, "Ga 4p": 4, "the rest": 12}, "shares_of_the_highest_filled_state_percent": {"I 5p": 63, "Ga 4s": 30, "Pb 6s": 3, "Pb 6p": 2, "the rest": 2}, "shares_of_the_lowest_empty_state_percent": {"Pb 6p": 75, "I 5p": 9, "Ga 4p": 3, "Ga 4s": 1, "the rest": 13}}, "structure": {"cell": {"a": 7.955, "c": 22.264}, "sites": [["Na", "3a", 0, 0, 0], ["Pb", "3a", 0, 0, 0.1838], ["Pb", "3a", 0, 0, 0.6821], ["Ga", "3a", 0, 0, 0.4989], ["I", "9b", 0.0085, 0.347, 0.259], ["I", "9b", 0.0177, 0.6665, 0.7572]], "relaxed_in": "r²SCAN+rVV10", "starting_structure": "a calculated one from the Alexandria database"}, "ground_state": {"method": "r²SCAN+rVV10", "program": "our DFT code", "energy_above_hull_meV_per_atom": 64, "magnetic_order": "none"}, "notes_on_the_results": {"notes": ["Part of Pb 6p lies far down, among the s bands, which pull its lower mark down to −11.8 eV, and can pull its centre too, which comes out at −3.84 eV, so neither is given as a value.", "Part of Ga 4p lies far down, among the s bands, which pull its lower mark down to −12.4 eV, and can pull its centre too, which comes out at −4.02 eV, so neither is given as a value."]}, "run_times": {"this_property": ["Our DFT code, r²SCAN+rVV10 single point with density of states (10 atoms, 4×4×4 k-mesh, 9×9×9 k-mesh for the density of states): 36 s on 16 vCPUs (AMD EPYC)."]}}